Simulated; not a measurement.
{"formula": "WAl5", "space_group": "P6_322", "property": "Bader charges", "method": {"name": "r²SCAN, with Bader's analysis of an all-electron density by linearised augmented plane waves (LAPW), on the structure that was relaxed by PAW", "program": "The DFT code, after a first analysis in the DFT code", "known_error": "LAPW is used since a transition metal here has several Al neighbours, and the boundary between them is sensitive to the density near Al. We give no figure for LAPW's own error, and these values are for one functional, one volume and one k-mesh, and for its default basis. The DFT code warns that the density near some atoms is so flat that even a small error or strain could create a maximum there, and change an atom's charge by over 1 e."}, "notes": ["Sites are numbered by element in the order of the structure's list, and are given only where an element's atoms differ by 0.05 e or more.", "A Bader charge is not an oxidation state: in a salt it's usually smaller, and in an alloy it also counts how the atoms share the space.", "Our own script averages the atoms' charges, and gives any maximum of the density on a bond between two like atoms of a non-metal or metalloid to those atoms.", "Electrons between the atoms, as in an electride, count as an atom's unless the density has a maximum there.", "The values leave out spin–orbit coupling."], "structure": {"cell": {"a": 4.869, "c": 8.831}, "sites": [["W", "2c", "1/3", "2/3", 0.25], ["Al", "2b", 0, 0, 0.25], ["Al", "2d", "1/3", "2/3", 0.75], ["Al", "6g", 0.6629, 0, 0]], "relaxed_in": "r²SCAN", "starting_structure": "a calculated one from the Materials Project"}, "values": {"mean_charges_e": {"W": -4.16, "Al": 0.83}, "charges_of_unlike_sites_e": {"Al1": 1.35, "Al2": 1.06, "Al3": 0.58}, "mean_basin_volumes_Å3": {"W": 35.1, "Al": 11.1}}, "ground_state": {"method": "r²SCAN", "program": "dft", "energy_above_hull_meV_per_atom": 0, "magnetic_order": "none"}, "notes_on_the_results": {"notes": ["No other run in this record confirms LAPW's figures."]}, "run_times": {"this_property": ["r²SCAN single point with Bader charges (12 atoms, 600 k-points): 2.8 min on 4 vCPUs (AMD EPYC).", "r²SCAN all-electron LAPW single point with Bader charges (12 atoms, 600 k-points): 2.2 min on 16 vCPUs (Intel Xeon).", "Together these used 47 vCPU-minutes."]}}